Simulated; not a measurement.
{"material": "amorphous Al₆₅P₂₂K₈Ca₅ oxide", "family": "silicate glasses and oxynitrides", "design": {"base": "Al", "second": "P", "second_percent": 22, "third": "K", "third_percent": 8, "fourth": "Ca", "fourth_percent": 5, "nitrogen": 0}, "nominal_atomic_percent": {"Al": 24.86, "Ca": 1.91, "K": 3.06, "O": 61.76, "P": 8.41}, "method": "One cell of this glass, which learned potentials quenched from the melt and DFT then relaxed. One cell's values scatter about the glass's. Springs kept the hot anions from pairing. So fast a quench leaves more disorder than a real glass has, and the composition may really crystallise or unmix. VASP then calculated the cells in r²SCAN+rVV10 at one k-point, without spin. A cell counts as relaxed if no force is over 0.15 eV/Å. A learned potential proposes how the ions follow a strain or a field, and directions in which it slides are pinned. That can leave one cell's modulus a fifth too high. The moduli are Voigt's averages, an upper bound. Neighbours are counted within 1.32 times the cation's usual distance to its three nearest anions, and their means are over the cations. The mean bond length averages each kind of bond's median. The formation energy is from the elements' crystals and molecules, whose runs had their own cutoff and k-meshes, with no correction. The electrons' responses are plain r²SCAN's. The spectrum is of independent electrons on a finer mesh, with the empty bands raised by HSE06's shift. Tauc's line is fitted where α is 30,000 to 200,000 per cm, and no gap is given where it ends well below the cells' lowest transitions. The index is at 633 nm, from ε∞ in a finite field, with that spectrum's dispersion.", "check_against_measurements": {"summary": "Against measurements on dense films and bulk glasses of oxides and oxynitrides, this method's mean error, and its root-mean-square error in a change, were: density 1% low and 5% (45 cases); Young's modulus 18% low and 21% (29 cases); index 1% high and 3% (34 cases); dielectric constant κ 3% low and 37% (76 cases); Tauc gap 13% low and 23% (31 cases, and 1 with no value). Over amorphous materials of all sorts, they were 1% high and 2% for 50 bond lengths, and 1% high and 13% for 53 coordination numbers. No formation energy or thermal conductivity was compared.", "properties": {"density": {"bar": "met", "least_change_taken_as_resolved": "12%"}, "Young's modulus": {"bar": "missed, with an error in a change of 21% (23% among films), against a bar of 11% and 64% for predicting no change", "least_change_taken_as_resolved": "26%"}, "refractive index": {"bar": "missed, with an error in a change of 4.1% among films, against a bar of 3.5% and 19% for predicting no change", "least_change_taken_as_resolved": "7%"}, "dielectric constant κ": {"bar": "missed, with an error in a change of 37% (45% among films), against a bar of 15% and 90% for predicting no change", "least_change_taken_as_resolved": "57%"}, "Tauc gap": {"bar": "missed, with an error in a change of 23%, against a bar of 9% and 39% for predicting no change", "least_change_taken_as_resolved": "26%"}, "mean bond length": {"bar": "missed, with an error in a change of 2.7% among films, against a bar of 2% and 22% for predicting no change", "least_change_taken_as_resolved": "4%"}, "mean coordination number": {"bar": "missed, with an error in a change of 13% (15% among films), against a bar of 10% and 69% for predicting no change", "least_change_taken_as_resolved": "17%"}}}, "atoms_in_the_cell": {"Al": 24, "Ca": 2, "K": 3, "O": 62, "P": 9}, "density_g_per_cm3": 2.784, "youngs_modulus_gpa": 99.845, "mean_coordination": 4.658, "mean_bond_length_angstrom": 1.923, "formation_energy_ev_per_atom": -2.977, "bulk_modulus_gpa": 78.724, "shear_modulus_gpa": 38.741, "failures": [], "structure_from_the_learned_potential": {"cubic_cell_side_angstrom": 10.796, "positions_angstrom": {"Al": [[0.767, 9.496, 7.432], [0.427, 3.846, 2.539], [4.274, 6.092, 1.726], [10.279, 4.134, 5.54], [1.788, 8.304, 10.116], [4.134, 10.271, 0.082], [0.116, 6.716, 0.696], [9.381, 7.325, 6.208], [1.981, 1.57, 0.404], [5.823, 8.927, 8.47], [5.077, 3.457, 7.325], [5.38, 4.348, 10.365], [10.02, 1.072, 3.041], [2.607, 9.857, 2.209], [5.946, 0.564, 6.292], [8.36, 9.446, 7.192], [0.004, 10.053, 0.991], [9.956, 6.215, 3.803], [4.858, 1.367, 9.235], [9.78, 2.46, 0.083], [4.976, 0.673, 3.2], [9.264, 8.602, 3.001], [6.829, 6.215, 7.785], [2.424, 3.205, 5.464]], "Ca": [[1.938, 4.573, 10.399], [0.381, 2.576, 7.963]], "K": [[6.394, 4.005, 4.284], [5.534, 8.194, 5.103], [2.913, 6.505, 7.081]], "O": [[1.639, 6.646, 10.455], [4.153, 4.519, 2.78], [6.081, 1.237, 10.569], [10.533, 2.331, 1.894], [6.581, 9.949, 7.181], [9.105, 4.03, 10.375], [10.068, 8.652, 7.124], [2.768, 10.718, 3.862], [6.895, 8.249, 9.837], [8.626, 10.11, 8.837], [2.874, 9.141, 0.433], [9.236, 1.811, 9.019], [6.318, 3.494, 0.783], [4.928, 10.171, 9.317], [6.301, 5.813, 9.782], [9.522, 2.603, 6.141], [5.079, 1.563, 7.459], [8.453, 5.47, 8.33], [4.297, 10.489, 1.875], [10.017, 0.331, 10.663], [5.707, 6.508, 2.859], [8.25, 1.878, 0.897], [8.673, 1.518, 4.063], [8.06, 5.92, 3.348], [9.753, 10.197, 2.415], [8.916, 0.102, 6.145], [1.04, 3.871, 6.218], [7.48, 8.337, 2.815], [6.195, 4.747, 7.067], [7.401, 6.648, 0.996], [1.399, 9.991, 5.872], [1.507, 8.677, 2.964], [3.38, 1.04, 10.274], [9.701, 6.424, 10.223], [3.84, 3.805, 6.171], [9.672, 5.724, 5.721], [1.9, 8.746, 8.453], [2.741, 2.862, 1.405], [5.4, 7.389, 7.81], [1.433, 0.223, 1.422], [5.076, 7.437, 0.57], [7.156, 1.858, 5.984], [10.156, 4.328, 3.798], [0.802, 2.446, 10.271], [0.153, 0.176, 8.306], [0.489, 0.881, 4.236], [0.244, 8.593, 0.199], [2.007, 3.493, 3.634], [0.567, 5.026, 1.334], [7.805, 7.658, 6.897], [6.283, 1.476, 2.278], [0.983, 6.432, 4.044], [2.851, 6.792, 2.379], [3.056, 7.654, 4.734], [10.001, 7.211, 2.196], [4.071, 2.191, 3.499], [4.79, 3.274, 9.121], [9.518, 7.94, 4.566], [5.464, 0.063, 4.727], [0.028, 4.7, 8.712], [2.309, 1.471, 5.79], [4.039, 5.093, 0.299]], "P": [[6.37, 7.102, 10.665], [9.656, 0.356, 9.158], [3.324, 3.279, 2.762], [9.516, 5.16, 9.393], [6.748, 2.018, 0.927], [1.747, 0.326, 4.923], [7.162, 6.85, 2.567], [8.585, 1.491, 5.595], [2.112, 7.371, 3.607]]}}, "structure_relaxed_by_dft": {"cubic_cell_side_angstrom": 10.806, "positions_angstrom": {"Al": [[0.771, 9.511, 7.436], [0.423, 3.845, 2.535], [4.279, 6.103, 1.738], [10.281, 4.143, 5.542], [1.789, 8.304, 10.126], [4.133, 10.269, 0.084], [0.12, 6.717, 0.694], [9.388, 7.339, 6.208], [1.984, 1.574, 0.404], [5.839, 8.935, 8.488], [5.077, 3.455, 7.344], [5.379, 4.347, 10.371], [10.029, 1.063, 3.039], [2.604, 9.866, 2.211], [5.953, 0.564, 6.3], [8.374, 9.464, 7.195], [0.006, 10.06, 0.983], [9.969, 6.224, 3.805], [4.859, 1.357, 9.246], [9.787, 2.464, 0.082], [4.986, 0.676, 3.195], [9.279, 8.609, 2.995], [6.838, 6.217, 7.794], [2.419, 3.216, 5.463]], "Ca": [[1.956, 4.581, 10.413], [0.384, 2.589, 7.973]], "K": [[6.374, 4.021, 4.298], [5.524, 8.196, 5.114], [2.9, 6.502, 7.1]], "O": [[1.645, 6.646, 10.46], [4.136, 4.53, 2.784], [6.092, 1.25, 10.565], [10.538, 2.33, 1.896], [6.594, 9.96, 7.194], [9.111, 4.033, 10.385], [10.082, 8.665, 7.119], [2.767, 10.726, 3.861], [6.901, 8.247, 9.858], [8.64, 10.128, 8.84], [2.866, 9.145, 0.439], [9.256, 1.816, 9.029], [6.326, 3.498, 0.776], [4.935, 10.174, 9.334], [6.294, 5.814, 9.793], [9.53, 2.605, 6.137], [5.092, 1.565, 7.472], [8.451, 5.483, 8.357], [4.299, 10.495, 1.876], [10.04, 0.329, 10.661], [5.724, 6.503, 2.862], [8.256, 1.877, 0.882], [8.689, 1.508, 4.068], [8.075, 5.919, 3.344], [9.76, 10.205, 2.403], [8.931, 0.108, 6.154], [1.032, 3.874, 6.216], [7.495, 8.331, 2.807], [6.2, 4.743, 7.086], [7.397, 6.638, 0.995], [1.415, 10.012, 5.885], [1.506, 8.69, 2.978], [3.381, 1.032, 10.287], [9.712, 6.424, 10.237], [3.837, 3.797, 6.188], [9.686, 5.738, 5.722], [1.897, 8.749, 8.463], [2.741, 2.861, 1.405], [5.413, 7.395, 7.829], [1.431, 0.225, 1.418], [5.08, 7.437, 0.577], [7.166, 1.854, 5.988], [10.173, 4.336, 3.797], [0.803, 2.457, 10.285], [0.153, 0.179, 8.303], [0.486, 0.86, 4.231], [0.244, 8.595, 0.195], [2.005, 3.496, 3.63], [0.575, 5.028, 1.333], [7.816, 7.666, 6.911], [6.285, 1.479, 2.264], [0.984, 6.443, 4.039], [2.868, 6.82, 2.399], [3.043, 7.664, 4.756], [10.016, 7.213, 2.195], [4.074, 2.192, 3.481], [4.766, 3.275, 9.133], [9.519, 7.95, 4.564], [5.475, 0.072, 4.727], [0.014, 4.705, 8.716], [2.302, 1.482, 5.771], [4.05, 5.097, 0.315]], "P": [[6.368, 7.097, 10.676], [9.673, 0.36, 9.162], [3.322, 3.283, 2.76], [9.519, 5.165, 9.407], [6.755, 2.021, 0.918], [1.748, 0.326, 4.921], [7.177, 6.846, 2.564], [8.595, 1.491, 5.596], [2.112, 7.386, 3.617]]}}, "run_times": ["melt and quench on the learned potential PET-MAD-S 1.6 (with VASP's single points, to correct its pressure), 6 runs (99 to 100 atoms): 3,510 to 6,638 s each on 4 vCPUs (AMD EPYC, Intel Xeon).", "r²SCAN+rVV10 relaxation in VASP, 6 runs (99 to 100 atoms): 207 to 819 s each on 16 vCPUs (AMD EPYC, Intel Xeon).", "r²SCAN response to a field in VASP, 4 runs (99 to 100 atoms): 477 to 1,092 s each on 16 vCPUs (AMD EPYC, Intel Xeon).", "r²SCAN+rVV10 force constants in VASP, 4 runs (99 to 100 atoms): 457 to 637 s each on 16 vCPUs (AMD EPYC, Intel Xeon).", "r²SCAN+rVV10 elastic constants in VASP, 6 runs (99 to 100 atoms): 624 to 2,132 s each on 16 vCPUs (AMD EPYC, Intel Xeon).", "HSE06 levels in VASP, 4 runs (99 to 100 atoms): 132 to 198 s each on 16 vCPUs (AMD EPYC, Intel Xeon).", "r²SCAN optical spectrum in VASP, 4 runs (99 to 100 atoms): 361 to 619 s each on 16 vCPUs (AMD EPYC, Intel Xeon)."]}